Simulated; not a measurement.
{"capacitor": "A film of wurtzite Al₀.₇₅Sc₀.₂₅N (0001), 8 cation planes thick, at the polar bulk's lattice, between Ni(111) electrodes", "model": "It's a periodic stack at 0 K, which starts as one domain with abrupt, coherent interfaces, though the search may move their outermost anions. One slab of the electrode joins the film's top to the next image's bottom, which shorts the capacitor. The cell's area is 35.9 Å², each plane has 4 of the film's cations, and the electrodes are strained onto it. The alloy is one ordered arrangement, with the same composition in every layer, and its rarer cations in zigzag chains of neighbours across the film, so its gap can differ from a random alloy's. Unless a change is named, the film starts stoichiometric, in whole bilayers. Polarisation is counted from the flat, layered form's, so it points to the metal-polar face.", "method": "Plane-wave PAW DFT in VASP 6.6.1 at 520 eV, with 4 irreducible k-points, Gaussian smearing of 0.15 eV and collinear spin. For each face the learned potential PET-MAD proposed structures, from a basin-hopping search of the registry and the outermost atoms' places, at one orientation of the electrode. Where it found several low ones, they were ranked by three DFT steps each, in a film of 6 cation planes whose middle was held as in the bulk. The whole stack's atoms and its third cell vector were then relaxed in r²SCAN+rVV10, with PET-MAD proposing the steps. Every other method is a single point on that structure. A barrier is the distance from the Fermi level to the film's band edge, extrapolated to its outermost cations along the straight line of the electrostatic potential at its middle's atoms, whose slope is the field. In a polar (001) fluorite that line is fitted with a tail from each face, which falls to 31% a plane, so its field is the one that the middle would have without the faces' distortions. r²SCAN+rVV10's edges are those of a crystal that repeats the film's middle, on a Γ-centred mesh and without spin–orbit coupling. Each other method's edges are those, moved by its difference from r²SCAN+rVV10 in the bulk. r²SCAN+rVV10, PBEsol, LDA and RPBE, whose gaps are too small, are each self-consistent in the whole stack. The values with HSE06's edges keep r²SCAN+rVV10's potential and Fermi level in the stack. The polarisation is the Berry phase of the crystal that repeats the middle, and the displacement field adds the electrons' response to the film's field, by PBEsol's optical permittivity. A layer's offset is null where it lacks a fifth or more of the bulk's anions. A contact is a pair within 1.2 times the sum of its covalent radii, and isn't a bond where anions lie between two metals.", "known_errors": "These ideal interfaces miss our marks against measured ones, which are rough, oxidised and full of defects. Our 52 barriers with HSE06's edges are a mean of 0.6 eV (28%) off, counting three that we couldn't calculate as wholly wrong, and their changes between electrodes 0.47 eV (94%), with 71% of signs right. In GaN the Fermi level always came out too near the valence band, by up to 1.2 eV. In our own tests, HSE06 in the whole stack differed from its edges alone by a mean of 0.15 eV, and by up to 0.7 (25%). An electrode twice as thick moved two stacks' barriers by up to 0.07 eV (3%), and Quantum ESPRESSO matched VASP's PBEsol barriers to a mean of 0.01 eV (under 1%). The barriers' changes on switching also miss our mark. Eight are a mean of 0.7 eV (130%) from measured ones, which is worse than guessing no change. SrRuO₃'s screening length on BaTiO₃ is 2.1 and 3.4 times two measured ones. An electrode twice as thick moved two stacks' changes by 0.05 eV (14 and 10%). Faces of nearly the same energy can have very different barriers, and the search can miss a lower one. Between HfO₂, Hf₀.₅Zr₀.₅O₂ and ZrO₂ on one electrode, beyond the usual shift between those films, 30% of the barriers differed by over 0.25 eV (14% of their mean), and the worst by 2.5 eV, which can reverse the change on switching. So such a difference may come from the face that was found, and not from the film or electrode.", "numerical_checks": "The relaxation took 4 DFT points, and left a largest force of 0.019 eV/Å. A finer k-mesh moves PBEsol's barriers by up to 0.005 eV (0.1% of its gap), and the voltage across the film from 0.281 to 0.285 V (by 1%).", "the_film's_bulk": {"lattice": "stress-free", "atoms_in_its_cell": 16, "that_cell's_r²SCAN+rVV10_edges_A": [6.427, 6.459, 4.997], "angles_deg": [90.0, 90.0, 120.2], "gaps_eV": {"r²SCAN+rVV10": 4.12, "PBEsol": 3.58, "LDA": 3.53, "RPBE": 3.74, "TASK": 4.78, "HSE06": 5.05}, "the_polar_phase's_r²SCAN+rVV10_polarisation_across_the_film_uC_per_cm2": 117.3, "its_PBEsol_optical_permittivity": 5.38}, "the_electrodes": {"crystal": "fcc Ni", "face": "Ni(111)", "r²SCAN+rVV10_bulk_a_b_c_A": [3.469, 3.469, 3.469], "principal_strains_to_fit_the_film_percent": [-0.5, -1.1], "atomic_planes": 5, "atoms_in_its_first_plane": {"Ni": 7}}, "on_switching": {"about": "The downward state is the upward one inverted. Each polarity has its own lowest interfaces, so these include any change in their bonding or registry, which a real electrode may not follow. The effective screening length is ε₀ times the barrier's change over the displacement field's, and is negative where that bonding outweighs the imperfect screening.", "either_electrode": {"electron_barrier_with_the_polarisation_pointing_away_less_towards_it_eV": {"r²SCAN+rVV10": -0.28, "PBEsol": -0.28, "LDA": -0.26, "RPBE": -0.29, "the_methods_agree_in_sign": "yes", "PBEsol_on_a_finer_k-mesh": -0.28}, "r²SCAN+rVV10_effective_screening_length_A": -0.011}}, "polarised_upwards": {"outcome": "It stays polar, with 101% of the bulk's polarisation across its middle.", "between_the_outermost_cation_planes_A": 17.58, "barriers_at_the_bottom_and_top_eV": {"HSE06's edges on r²SCAN+rVV10's line-up": {"for_electrons": [2.4, 2.69], "for_holes": [2.65, 2.37]}, "r²SCAN+rVV10": {"for_electrons": [2.07, 2.35], "for_holes": [2.06, 1.78]}, "PBEsol": {"for_electrons": [1.76, 2.04], "for_holes": [1.83, 1.55]}, "LDA": {"for_electrons": [1.73, 1.99], "for_holes": [1.81, 1.55]}, "RPBE": {"for_electrons": [1.85, 2.14], "for_holes": [1.9, 1.6]}, "PBEsol_on_a_finer_k-mesh": {"for_electrons": [1.76, 2.04], "for_holes": [1.83, 1.55]}}, "upward_field_in_the_film_MV_per_cm": {"r²SCAN+rVV10": 1.6, "PBEsol": 1.6, "LDA": 1.5, "RPBE": 1.7}, "r²SCAN+rVV10_in_the_middle": {"upward_polarisation_of_its_structure_at_no_field_uC_per_cm2": 118.4, "upward_displacement_field_uC_per_cm2": 119.1, "strain_across_the_film_percent": 0.2}, "r²SCAN+rVV10_cation_planes_from_the_bottom": {"height_A": [0.0, 2.5, 5.0, 7.5, 10.01, 12.51, 15.02, 17.58], "cations'_offset_above_their_layer's_anions_A": [0.55, 0.55, 0.55, 0.56, 0.55, 0.56, 0.56, 0.6], "that_offset_in_the_bulk_A": [0.55, 0.55, 0.55, 0.55, 0.55, 0.55, 0.55, 0.55], "states_at_the_Fermi_level_per_eV_and_cation": [0.012, 0.0015, 0.00016, 4.1e-05, 0.00013, 0.00068, 0.0058, 0.019], "cations'_mean_Bader_charge_e": [2.24, 2.26, 2.26, 2.26, 2.26, 2.26, 2.26, 2.17]}, "r²SCAN+rVV10_interfaces": {"bottom": {"outermost_cations_to_the_electrode's_first_plane_A": 2.38, "that_plane's_buckling_A": 0.21, "outermost_non-metals'_heights_beyond_those_cations_A": {"N": [0.24, 0.59, 0.68, 0.69]}, "contacts_from_the_film_to_the_electrode": [{"pair": "N–Ni", "per_nm2": 19.5, "shortest_and_mean_A": [2.01, 2.09]}, {"pair": "Al–Ni", "per_nm2": 16.7, "shortest_and_mean_A": [2.54, 2.71]}, {"pair": "Sc–Ni", "per_nm2": 11.1, "shortest_and_mean_A": [2.61, 2.98]}], "Bader_charge_of_the_electrode's_nearer_half_e_per_nm2": 2.62, "outermost_non-metals'_mean_Bader_charges_e": {"N": -1.97}, "mean_moment_in_the_electrode's_first_plane_muB": 0.78, "search": "PET-MAD relaxed 192 structures, and DFT tried 4. In J/m² over the chosen one they had 0.00, 0.11, 0.19, 0.31 in r²SCAN+rVV10, roughly, and 0.00, 0.15, 0.15, 0.31 on PET-MAD."}, "top": {"outermost_cations_to_the_electrode's_first_plane_A": 2.27, "that_plane's_buckling_A": 0.47, "outermost_non-metals'_heights_beyond_those_cations_A": {"N": [-0.68, -0.67, -0.67, -0.37]}, "contacts_from_the_film_to_the_electrode": [{"pair": "Sc–Ni", "per_nm2": 19.5, "shortest_and_mean_A": [2.44, 3.15]}, {"pair": "Al–Ni", "per_nm2": 22.3, "shortest_and_mean_A": [2.46, 2.65]}], "Bader_charge_of_the_electrode's_nearer_half_e_per_nm2": -5.05, "outermost_non-metals'_mean_Bader_charges_e": {"N": -2.23}, "mean_moment_in_the_electrode's_first_plane_muB": 0.62, "search": "Of 192 structures relaxed on PET-MAD, no other was distinct and low enough to try in DFT."}}, "r²SCAN+rVV10_structure": {"formula": "Sc8N32Al24Ni35", "cell_A": [[6.427, 0.0, 0.0], [-3.246, 5.584, 0.0], [-0.038, 1.106, 30.296]], "only_these_atoms_are_printed": "those from 0.7 Å inside the outermost cations' planes to 3.7 Å outside", "atoms_x_y_z_A": "Ni 5.58 0.24 -2.45; Ni 2.02 3.36 -2.44; Ni 0.08 4.86 -2.43; Ni -2.25 4.17 -2.39; Ni -0.28 2.60 -2.38; Ni 3.80 1.70 -2.37; Ni 1.51 0.94 -2.24; N 3.19 3.54 -0.69; N 4.71 0.96 -0.68; N -0.04 3.70 -0.59; N 1.66 0.95 -0.24; Al 4.79 2.75 -0.03; Sc 3.13 5.50 0.01; Al -0.02 5.56 0.01; Al 1.58 2.78 0.01; N 0.10 5.50 16.90; N 1.63 2.90 16.90; N -1.59 2.79 16.91; N 3.11 5.53 17.20; Al 0.03 3.71 17.53; Al 4.78 0.95 17.56; Al 3.23 3.67 17.59; Sc 1.70 0.96 17.63; Ni 2.85 5.55 19.58; Ni -1.75 3.95 19.85; Ni 0.52 4.77 19.86; Ni 0.08 2.38 19.86; Ni 4.21 1.57 19.87; Ni 2.37 3.14 19.87; Ni 1.94 0.77 20.05"}}, "run_times": ["r²SCAN+rVV10 relaxation of the film's bulk crystal in VASP (16 atoms): 2,029 s on 32 vCPUs (AMD EPYC).", "r²SCAN+rVV10, PBEsol, LDA, RPBE, TASK band edges of the film's bulk crystal in VASP (16 atoms): 119 s on 32 vCPUs (AMD EPYC).", "HSE06 band edges of the film's bulk crystal in VASP (16 atoms): 1,373 s on 32 vCPUs (AMD EPYC).", "r²SCAN+rVV10 Berry phases and PBEsol optical permittivity of the film's bulk crystal in VASP (16 atoms): 1,141 s on 32 vCPUs (AMD EPYC).", "r²SCAN+rVV10 relaxation of an electrode's bulk crystal in VASP (4 atoms): 412 s on 16 vCPUs (AMD EPYC).", "search for an interface's structure with the learned potential PET-MAD, 2 runs (67 atoms): 370 to 381 s each on 32 vCPUs (AMD EPYC).", "first relaxation of a capacitor with the learned potential PET-MAD, 5 runs (83 to 99 atoms): 17 to 21 s each on 8 vCPUs (AMD EPYC, Intel Xeon).", "r²SCAN+rVV10 relaxation of a capacitor in VASP, with steps from PET-MAD, 5 runs (83 to 99 atoms): 2,175 to 3,846 s each on 32 vCPUs (AMD EPYC, Intel Xeon).", "r²SCAN+rVV10 single point of a capacitor in VASP, with Bader charges by critic2 (99 atoms): 1,257 s on 32 vCPUs (AMD EPYC).", "PBEsol, LDA, RPBE single points of a capacitor in VASP (99 atoms): 2,794 s on 32 vCPUs (AMD EPYC).", "PBEsol single point of a capacitor in VASP (99 atoms): 2,454 s on 32 vCPUs (Intel Xeon).", "single points of a capacitor in VASP, with no result: 2,025 s on 32 vCPUs (Intel Xeon).", "r²SCAN+rVV10 band edges and Berry phase of a crystal that repeats the film's middle in VASP (16 atoms): 160 s on 32 vCPUs (Intel Xeon)."]}